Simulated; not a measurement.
{"material": "amorphous SiO₂/largely crystalline HfO₂ with an oxide layer of 75% W and 25% Ge", "family": "dipole layers between amorphous silica and largely crystalline hafnia", "design": {"dopant": "W", "codopant": "Ge", "share": 25}, "added_cations_1e14_per_cm2": {"Ge": 1.81, "W": 5.44}, "method": "Learned potentials made this structure. NEP89 quenched the two films, and PET-MAD relaxed them, and then, with every mass set to 25 u, melted the middle of the stack at 5000 K, held it at 3200 K for 4.5 ps, cooled it to 1400 K in 9 ps and then to 100 K, and relaxed it. r²SCAN at 500 eV (PAW, Γ point, dipole correction) then relaxed it for up to 12 steps, towards 0.12 eV/Å. Atoms tagged 0 stayed where the potentials put them, and those tagged 2 moved as one body. The undoped stacks' and crystalline oxides' values were calculated beforehand in the DFT code, with the same PAW files. A threshold shift is the vacuum step of a blank, which is the same stack with a layer of HfO₂, less this stack's.", "check_against_measurements": "This method missed its check: for six elements, differences between mean shifts were 0.32 V off, where 0.25 was allowed and predicting no change gives 0.44. That supports a large change's direction, and not its size. The other quantities are unchecked. No measured shift was compared for Ge. No measured shift was compared for W.", "limits": "There is no silicon channel, gate metal or fixed charge, and the layer was put at the interface by hand. The potentials have no explicit long-range electrostatics. PET-MAD's energies favour large dipoles more than r²SCAN's do, so it probably exaggerates differences between layers. The slab's free faces can set its gap. The melt's height is fixed by an assumed volume for each oxide, which the added thickness mostly repeats.", "note": "This is one small glass. Its step scatters from glass to glass by 0.6 to 1.2 V, depending on the layer, so only the mean of many is a prediction. A state's shares are as the DFT code divides it among the atoms, and another division would give other shares.", "zero_of_the_shifts": "The blank only adds HfO₂ to HfO₂, which should shift nothing, yet its vacuum step lies 0.26 ± 0.05 V from that of the stack with no layer, for an unknown cause. So the zero of these shifts is unsure by about that much, and those from the blank were mostly more negative than the measured ones.", "threshold_shift_of_all_cells_V": {"mean": -0.291, "standard_error": 0.09, "cells": 120, "mean_from_the_stack_with_no_layer": -0.028}, "r2SCAN": {"vacuum_step_hafnia_less_silica_eV": -1.986, "slab_gap_eV": 2.794, "highest_filled_state_shares": {"Si": 0.0, "O": 0.96, "Hf": 0.04, "W": 0.01, "Ge": 0.0}, "lowest_empty_state_shares": {"Si": 0.01, "O": 0.35, "Hf": 0.04, "W": 0.6, "Ge": 0.0}, "threshold_shift_V": 0.054, "largest_force_left_eV_per_angstrom": 0.113, "dopants": {"Ge": {"effective_coordination_number": 3.97, "oxygen_bond_angstrom": 1.75, "share_of_its_oxygens_on_Si": 0.25, "share_of_its_oxygens_on_Hf": 0.38}, "W": {"effective_coordination_number": 4.42, "oxygen_bond_angstrom": 1.833, "share_of_its_oxygens_on_Si": 0.15, "share_of_its_oxygens_on_Hf": 0.42}}, "Si_O_Si_bridges": 45, "oxygens_on_one_Si": 6, "O_O_bonds": 0}, "structure_from_the_learned_potentials": {"cell_angstrom": [10.5, 10.5, 30.0], "elements": "Si O O O O Si Si O O O Si O Si O O Si Si O Si Si O O O O O O O Si O O Si O O O O O O O Si O Si Si O O Si O Si O O O O Si O O O O Si O O O Si O O Si O O Si O O Si Si Si O Hf Hf O O O O O O O O Hf O Hf O O O O O Hf O Hf O Hf O O O O O Hf Hf O O Hf Hf O O O O O Hf Hf O O O O Hf Hf O O O O Hf Hf O O O O Hf Hf O O Hf Hf O Hf Hf O O O Hf O W W Ge O O W O O O Ge O O W O O O O O O O O O O O W O W O O O", "tags": "000001011011011100101010101100101100001101100101011011011110000110100100221222121111112221212121122121112212111222111122122112111222222112212211111111111111111111111111111111", "positions_angstrom": [[2.89, 8.423, 5.601], [7.888, 6.806, 5.949], [8.286, 2.009, 6.927], [9.665, 8.575, 5.453], [4.387, 8.602, 5.026], [9.187, 0.853, 12.463], [6.776, 9.222, 8.482], [4.168, 3.352, 9.592], [0.444, 4.746, 12.655], [8.072, 8.752, 7.619], [10.409, 8.546, 12.843], [0.181, 5.804, 10.17], [1.938, 3.24, 6.668], [7.325, 10.434, 9.44], [7.42, 4.504, 15.543], [9.338, 5.105, 9.616], [1.843, 8.073, 8.142], [3.144, 2.26, 6.188], [8.019, 6.632, 11.843], [1.388, 6.0, 6.143], [6.144, 2.021, 10.34], [4.971, 0.527, 5.436], [0.169, 8.065, 14.381], [1.742, 9.541, 5.244], [1.304, 2.829, 14.337], [8.966, 5.626, 8.137], [8.127, 5.714, 10.513], [0.211, 1.732, 14.914], [0.643, 9.047, 7.601], [0.4, 2.81, 6.364], [0.014, 2.073, 9.855], [2.182, 4.626, 5.905], [4.015, 8.158, 11.446], [9.549, 1.727, 13.788], [7.006, 9.18, 5.191], [5.868, 2.868, 5.88], [1.496, 6.551, 7.674], [10.315, 5.756, 5.845], [2.401, 8.097, 11.276], [6.005, 8.204, 9.507], [8.16, 8.385, 6.024], [6.717, 0.608, 10.817], [7.638, 0.974, 12.084], [10.125, 0.452, 5.973], [8.85, 5.644, 6.514], [1.613, 2.123, 10.232], [0.329, 9.528, 6.063], [2.103, 8.271, 9.695], [4.987, 1.571, 7.939], [9.67, 3.492, 9.712], [1.957, 6.693, 11.874], [9.874, 1.693, 6.945], [9.955, 1.254, 11.112], [5.657, 10.036, 11.38], [2.157, 7.042, 5.166], [6.692, 7.583, 11.872], [5.568, 8.448, 11.065], [2.348, 4.508, 10.765], [9.428, 7.441, 12.107], [5.635, 9.435, 7.356], [4.702, 1.822, 6.347], [6.578, 3.609, 8.242], [3.113, 8.473, 7.218], [1.179, 5.405, 11.377], [1.308, 9.018, 12.094], [1.97, 3.516, 8.253], [2.575, 3.335, 9.725], [10.328, 1.296, 8.43], [8.047, 4.34, 6.05], [5.496, 2.663, 9.033], [7.188, 3.207, 6.772], [5.518, 9.542, 5.742], [3.489, 2.136, 23.147], [10.488, 0.666, 24.54], [10.29, 4.321, 20.683], [6.984, 2.136, 23.151], [5.233, 4.624, 24.917], [5.239, 7.065, 24.967], [5.181, 8.67, 21.381], [5.24, 9.873, 24.913], [1.162, 0.39, 14.954], [8.727, 3.239, 21.298], [8.327, 0.748, 20.832], [3.57, 0.588, 21.071], [4.869, 8.395, 18.648], [10.426, 7.6, 20.798], [10.485, 4.664, 22.96], [10.483, 7.387, 23.154], [10.493, 9.915, 22.955], [5.69, 0.757, 20.849], [1.741, 9.87, 24.911], [3.841, 2.625, 17.969], [3.486, 4.665, 22.961], [3.715, 7.718, 20.452], [10.486, 2.139, 23.153], [6.966, 5.715, 20.864], [8.719, 8.596, 21.421], [3.486, 7.385, 23.157], [8.734, 4.624, 24.915], [6.026, 6.449, 17.164], [6.99, 7.383, 23.148], [1.409, 5.58, 18.016], [10.378, 0.376, 20.761], [1.653, 3.725, 21.331], [1.74, 1.812, 24.963], [3.489, 0.666, 24.538], [3.554, 4.162, 20.754], [8.732, 7.068, 24.974], [8.109, 1.997, 18.274], [8.512, 7.572, 17.554], [0.517, 7.165, 17.011], [3.492, 9.91, 22.956], [6.987, 5.917, 24.544], [8.735, 3.254, 23.442], [6.388, 9.175, 16.596], [9.023, 5.953, 20.97], [2.62, 7.365, 18.469], [0.836, 5.996, 19.93], [6.985, 0.668, 24.542], [8.736, 8.504, 23.439], [7.036, 4.332, 19.624], [1.734, 4.62, 24.915], [8.74, 9.876, 24.907], [4.613, 5.95, 20.671], [6.508, 0.597, 17.407], [1.736, 8.501, 23.439], [0.174, 1.742, 19.338], [3.937, 0.907, 14.525], [2.613, 5.463, 14.084], [5.234, 1.817, 24.97], [5.235, 3.256, 23.442], [5.239, 8.502, 23.44], [1.73, 7.062, 24.969], [6.987, 9.913, 22.959], [10.482, 5.916, 24.545], [6.999, 2.344, 20.243], [1.672, 0.81, 21.479], [1.737, 3.254, 23.44], [3.483, 5.915, 24.547], [6.717, 1.633, 15.623], [8.734, 1.816, 24.969], [6.987, 4.661, 22.96], [7.017, 9.617, 20.77], [1.803, 10.073, 17.614], [1.174, 4.657, 14.475], [6.692, 7.861, 17.853], [8.319, 5.69, 14.615], [9.988, 5.398, 15.02], [5.716, 2.139, 18.521], [6.075, 3.278, 15.243], [5.553, 3.368, 13.636], [10.105, 2.198, 16.329], [6.932, 7.43, 19.772], [9.777, 2.462, 18.033], [7.797, 5.503, 12.998], [9.489, 9.851, 12.891], [2.867, 0.421, 15.749], [3.19, 9.714, 19.716], [2.474, 1.968, 16.653], [1.536, 4.627, 16.309], [4.311, 0.424, 17.339], [1.874, 7.983, 21.374], [0.075, 9.228, 19.749], [5.317, 3.367, 21.355], [9.573, 9.684, 16.336], [7.201, 9.877, 18.816], [3.416, 9.023, 15.992], [10.29, 4.146, 18.529], [3.195, 9.016, 17.839], [4.698, 3.608, 16.334], [9.708, 8.005, 16.062], [8.193, 7.373, 15.052], [3.428, 2.234, 19.909], [3.046, 4.455, 18.724]]}, "structure_after_r2SCAN": {"cell_angstrom": [10.5, 10.5, 30.0], "elements": "Si O O O O Si Si O O O Si O Si O O Si Si O Si Si O O O O O O O Si O O Si O O O O O O O Si O Si Si O O Si O Si O O O O Si O O O O Si O O O Si O O Si O O Si O O Si Si Si O Hf Hf O O O O O O O O Hf O Hf O O O O O Hf O Hf O Hf O O O O O Hf Hf O O Hf Hf O O O O O Hf Hf O O O O Hf Hf O O O O Hf Hf O O O O Hf Hf O O Hf Hf O Hf Hf O O O Hf O W W Ge O O W O O O Ge O O W O O O O O O O O O O O W O W O O O", "tags": "000001011011011100101010101100101100001101100101011011011110000110100100221222121111112221212121122121112212111222111122122112111222222112212211111111111111111111111111111111", "positions_angstrom": [[2.89, 8.423, 5.601], [7.888, 6.806, 5.949], [8.286, 2.009, 6.927], [9.665, 8.575, 5.453], [4.387, 8.602, 5.026], [9.219, 0.842, 12.457], [6.776, 9.222, 8.482], [4.18, 3.382, 9.576], [0.455, 4.763, 12.692], [8.072, 8.752, 7.619], [10.419, 8.52, 12.839], [0.205, 5.808, 10.179], [1.938, 3.24, 6.668], [7.323, 10.438, 9.435], [7.53, 4.435, 15.55], [9.372, 5.096, 9.609], [1.843, 8.073, 8.142], [3.144, 2.26, 6.188], [8.043, 6.589, 11.85], [1.388, 6.0, 6.143], [6.112, 2.0, 10.346], [4.971, 0.527, 5.436], [0.185, 8.045, 14.377], [1.742, 9.541, 5.244], [1.347, 2.783, 14.335], [8.966, 5.626, 8.137], [8.158, 5.663, 10.528], [0.261, 1.686, 14.92], [0.643, 9.047, 7.601], [0.4, 2.81, 6.364], [0.055, 2.056, 9.85], [2.182, 4.626, 5.905], [4.04, 8.153, 11.436], [9.585, 1.678, 13.81], [7.006, 9.18, 5.191], [5.868, 2.868, 5.88], [1.496, 6.551, 7.674], [10.315, 5.756, 5.845], [2.428, 8.069, 11.271], [6.031, 8.196, 9.512], [8.16, 8.385, 6.024], [6.73, 0.604, 10.819], [7.68, 0.998, 12.058], [10.125, 0.452, 5.973], [8.85, 5.644, 6.514], [1.666, 2.047, 10.181], [0.329, 9.528, 6.063], [2.111, 8.258, 9.696], [4.987, 1.571, 7.939], [9.732, 3.489, 9.714], [2.027, 6.648, 11.853], [9.874, 1.693, 6.945], [10.013, 1.262, 11.131], [5.719, 10.002, 11.416], [2.157, 7.042, 5.166], [6.71, 7.527, 11.87], [5.601, 8.423, 11.072], [2.312, 4.416, 10.803], [9.443, 7.41, 12.112], [5.635, 9.435, 7.356], [4.702, 1.822, 6.347], [6.578, 3.609, 8.242], [3.113, 8.473, 7.218], [1.192, 5.382, 11.388], [1.327, 8.967, 12.102], [1.97, 3.516, 8.253], [2.59, 3.302, 9.714], [10.328, 1.296, 8.43], [8.047, 4.34, 6.05], [5.499, 2.663, 9.031], [7.188, 3.207, 6.772], [5.518, 9.542, 5.742], [3.547, 2.102, 23.172], [10.546, 0.632, 24.566], [10.349, 4.28, 20.686], [7.042, 2.102, 23.177], [5.292, 4.589, 24.942], [5.297, 7.03, 24.993], [5.252, 8.608, 21.408], [5.298, 9.839, 24.938], [1.217, 0.346, 14.955], [8.793, 3.208, 21.325], [8.373, 0.716, 20.866], [3.622, 0.587, 21.108], [4.93, 8.329, 18.675], [10.485, 7.567, 20.811], [10.543, 4.63, 22.985], [10.541, 7.353, 23.18], [10.552, 9.881, 22.981], [5.746, 0.72, 20.894], [1.799, 9.836, 24.936], [3.925, 2.607, 17.962], [3.544, 4.63, 22.987], [3.777, 7.675, 20.481], [10.544, 2.104, 23.179], [7.031, 5.669, 20.895], [8.775, 8.567, 21.447], [3.545, 7.351, 23.183], [8.792, 4.589, 24.941], [6.119, 6.387, 17.186], [7.049, 7.349, 23.174], [1.482, 5.575, 18.014], [10.427, 0.359, 20.797], [1.714, 3.708, 21.351], [1.799, 1.778, 24.989], [3.547, 0.632, 24.564], [3.61, 4.121, 20.758], [8.791, 7.034, 25.0], [8.179, 1.943, 18.286], [8.588, 7.548, 17.592], [0.605, 7.16, 17.005], [3.551, 9.876, 22.982], [7.045, 5.883, 24.569], [8.793, 3.219, 23.468], [6.446, 9.119, 16.622], [9.082, 5.913, 21.006], [2.676, 7.36, 18.518], [0.871, 5.961, 19.921], [7.044, 0.634, 24.568], [8.794, 8.469, 23.465], [7.09, 4.29, 19.659], [1.792, 4.586, 24.941], [8.799, 9.842, 24.933], [4.659, 5.906, 20.688], [6.58, 0.538, 17.419], [1.794, 8.467, 23.465], [0.212, 1.747, 19.391], [3.999, 0.856, 14.535], [2.708, 5.368, 14.055], [5.292, 1.782, 24.995], [5.294, 3.221, 23.467], [5.298, 8.467, 23.466], [1.788, 7.028, 24.995], [7.045, 9.879, 22.984], [10.54, 5.882, 24.571], [7.05, 2.292, 20.273], [1.725, 0.795, 21.515], [1.795, 3.22, 23.465], [3.542, 5.881, 24.572], [6.817, 1.557, 15.636], [8.793, 1.782, 24.994], [7.046, 4.627, 22.986], [7.073, 9.568, 20.798], [1.85, 10.059, 17.694], [1.252, 4.615, 14.478], [6.754, 7.807, 17.883], [8.408, 5.649, 14.626], [10.07, 5.389, 15.063], [5.774, 2.066, 18.551], [6.194, 3.206, 15.242], [5.707, 3.279, 13.624], [10.198, 2.145, 16.353], [7.005, 7.378, 19.796], [9.838, 2.437, 18.046], [7.852, 5.471, 13.021], [9.501, 9.827, 12.856], [2.921, 0.366, 15.746], [3.293, 9.694, 19.764], [2.564, 1.904, 16.669], [1.622, 4.613, 16.308], [4.377, 0.359, 17.366], [1.925, 7.945, 21.399], [0.13, 9.211, 19.792], [5.365, 3.323, 21.382], [9.608, 9.65, 16.33], [7.244, 9.843, 18.849], [3.427, 8.989, 16.022], [10.346, 4.122, 18.519], [3.258, 9.028, 17.889], [4.796, 3.541, 16.314], [9.758, 7.968, 16.077], [8.232, 7.315, 15.097], [3.496, 2.202, 19.91], [3.116, 4.423, 18.724]]}, "run_times": ["melt and quench of 2 cells with the learned potential PET-MAD, 64 runs (174 atoms): 2,269 to 6,109 s each on 4 vCPUs (AMD EPYC, Intel Xeon).", "r²SCAN relaxation, 127 runs (174 atoms): 127 to 1,361 s each on 16 vCPUs (AMD EPYC, Intel Xeon).", "HSE06 single point, 4 runs (174 atoms): 421 to 807 s each on 16 vCPUs (AMD EPYC, Intel Xeon)."]}